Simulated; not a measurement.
{"formula": "YIn3", "space_group": "Pm-3m", "property": "surface energy and work function", "of": {"face": "(1 1 0)", "termination": "half a plane of In, with YIn at 1.63 Å beneath it as cut"}, "method": {"name": "r²SCAN on a slab", "program": "dft", "known_error": "In our r²SCAN tests, work functions were 0.2 eV too low on average and up to 0.7 (37 faces of 16 crystals), and five elements' mean surface energies within 21% of measurement; compounds' are untested."}, "notes": ["The surface stress is rough: in our test on one face of a metal, it went from 0.8 to 1.9 N/m with the mesh and the thickness.", "The cut leaves half of one plane on each side, and a face that ends in a whole plane can have very different values.", "The cut breaks 19.9 In–In (3.26 Å) and 19.9 Y–In (3.26 Å) bonds per nm², for the two new faces together.", "The slab is bare and stoichiometric. A learned potential (PET-OMat) chose its cut and starting positions, from which r²SCAN relaxed it. A reconstruction may have been missed, and no other thickness was tried."], "caution": "The crystal's structure or ground state is in some doubt; see the notes after the results.", "structure": {"cell": {"a": 4.614}, "sites": [["Y", "1a", 0, 0, 0], ["In", "3c", 0, 0.5, 0.5]], "relaxed_in": "r²SCAN", "starting_structure": "a measured one from the Crystallography Open Database", "slab": {"atoms": 40, "thickness_A": 16.3, "surface_cell": {"a": 6.52, "b": 9.23, "gamma": 90.0}}}, "values": {"surface_energy_J_per_m2": 0.85, "work_function_eV": 3.94, "tensile_surface_stress_averaged_over_directions_N_per_m": 1.1, "outer_atoms_move_out_from_slab_middle_A": {"In": -0.14}}, "ground_state": {"method": "r²SCAN", "program": "dft", "energy_above_hull_meV_per_atom": 0, "magnetic_order": "none"}, "notes_on_the_results": {"notes": ["Another cut of this face gives 0.89 J/m², as the mean of its two sides.", "Another cut of this face gives 0.89 J/m².", "The remaining notes are on the crystal's structure and ground state.", "Learned potentials relaxed some other structures of this formula and put them higher, and DFT didn't calculate them, so one may still be lower."]}, "run_times": {"this_property": ["The learned potential PET-OMat, first guess at the structure, which DFT may not use (4 atoms): 7 s on 4 vCPUs (AMD EPYC).", "The learned potential PET-OMat, screening and relaxations of candidate slabs, 3 runs (at most 112 atoms): from 23 s (1 face) to 76 s (9 faces) on 16 vCPUs (AMD EPYC), summing to 2.1 min.", "r²SCAN relaxation in a fixed cell, 5 runs (cell with vacuum): from 15 s (24 atoms, 36 k-points, 5 steps) to 92 s (20 atoms, 48 k-points, 5 steps) on 16 vCPUs, summing to 4.0 min.", "r²SCAN single point, 4 runs (cell with vacuum): from 13 s (24 atoms, 81 k-points) to 93 s (40 atoms, 54 k-points) on 16 vCPUs, summing to 3.1 min.", "r²SCAN single point, 5 runs: from 16 s (4 atoms, 2,160 k-points) to 39 s (8 atoms, 1,080 k-points) on 4 vCPUs (AMD EPYC), summing to 2.0 min.", "Together these used 2.6 vCPU-hours.", "These runs were for 5 cuts of its faces together."]}}